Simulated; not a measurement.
{"formula": "BeZnSn2As4", "space_group": "I-4", "property": "point defect", "of": {"defect": "Li on Zn's site"}, "method": {"name": "HSE06 supercell at one k-point, with the atoms held where r²SCAN left them after a search in PBEsol, and corrected for its size", "program": "VASP 6.6.1, with our DFT code for the band gap and the permittivities, and pydefect 0.10.1 for the correction", "known_error": "Only two deep acceptors' levels were checked, which were 0.06 and 0.13 eV deeper than measured."}, "notes": ["Charges from +1 to −1 were calculated, in a supercell of 48 atoms whose images lie 10.7 Å apart. There, at one mean-value k-point, away from Γ, VASP relaxed eight defect structures with PBEsol, and then, with r²SCAN, the best at each charge that the defect held. A relaxation stops, often at its first step in the second functional, once it is predicted to gain under 4 meV more in the first or 8 meV in the second, and that gain is counted. One that runs out of steps may have up to 50 meV left. The size correction (after Kumagai and Oba) uses a static permittivity of 14.3 to 14.4 by axis.", "Only the nearest neighbours are listed, so longer bonds may be left out.", "A shallow level's depth isn't the hybrid's own, since the model takes its mass and permittivity from the study in r²SCAN.", "The remaining notes are on the crystal's structure and ground state.", "With spin–orbit coupling a gap in r²SCAN is usually too narrow, so it needn't be nearer the real one than the gap without."], "values": {"host_band_gap_eV": 1.15, "stable_charges": [0, -1], "transition_levels": [{"charges": "0/-1", "above_valence_band_eV": 0.03, "below_conduction_band_eV": 1.12, "kind": "shallow acceptor"}]}, "structure": {"cell": {"a": 5.73, "c": 11.554}, "sites": [["Be", "2a", 0, 0, 0], ["Zn", "2c", 0, 0.5, 0.25], ["Sn", "2b", 0, 0, 0.5], ["Sn", "2d", 0, 0.5, 0.75], ["As", "8g", 0.2119, 0.2362, 0.1197]], "relaxed_in": "r²SCAN", "starting_structure": "a calculated one from the Open Quantum Materials Database"}, "ground_state": {"method": "r²SCAN", "program": "our DFT code", "energy_above_hull_meV_per_atom": 5, "magnetic_order": "none"}, "notes_on_the_results": {"notes": ["VASP then ran HSE06 on two of the defect's structures and on the perfect cell, with the atoms held. Those are the states that were stable in r²SCAN or might become so, and the hybrid hasn't tested any other charge. The valence-band top is the perfect cell's highest level, moved by r²SCAN's step from its k-point to the true top, and the gap of 1.2 eV is HSE06's by our DFT code. These values leave out spin–orbit coupling, which narrows the ground state's gap by 0.11 eV.", "As the Fermi level rises through the gap, the defect's charge goes from 0 to −1. (0/−1) is shallow: no deeper state of its hole was found, and a hydrogen-like model with a calculated band mass of 0.39 free-electron masses binds it by roughly 0.026 eV. No positive state was found to be stable in the gap.", "Counting from the valence-band top, the study from r²SCAN's energies, in the same gap, has (0/−1) shallow, about 0.026 eV from the valence-band top by a hydrogen-like model.", "At a charge of −1, it has 4 As at 2.46 Å, where Zn had 4 As at 2.45 Å.", "The remaining notes are on the crystal's structure and ground state.", "At its size, the gap in r²SCAN is typically 20 to 40% too narrow, by our tests, and can be under half the real one."]}, "run_times": {"this_property": ["Our DFT code, r²SCAN single point (8 atoms, 4×4×4 k-mesh): 10 s on 4 vCPUs (Intel Xeon Platinum 8488C).", "Our DFT code, HSE06 single point with band energies (8 atoms, 75 k-points, bands at 2 k-points): 56 s on 16 vCPUs (AMD EPYC).", "Our DFT code, r²SCAN single point with band energies (8 atoms, 5×5×5 k-mesh, bands at 4 k-points): 11 s on 4 vCPUs (Intel Xeon Platinum 8488C).", "Our DFT code, r²SCAN DFPT Γ-point phonons, permittivity and Born charges with their ground state (8 atoms, 200 k-points, further k-points of its own for the field's response): 5.3 min on 4 vCPUs (Intel Xeon 6975P-C).", "pydefect, finite-size charge corrections, 8 runs: 2 to 3 s each on 4 vCPUs, summing to 19 s.", "Its runs, timed or not, include those on the perfect crystal, and the semilocal search for the defect's structures."]}}